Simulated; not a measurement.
{"material": "Hf0.25Zr0.75O2 with Ge on 3.12% of the cation sites, stress-free", "series": ["Fluorite oxides with 1 Ge on cation sites, in a cell of 32 formula units, stress-free: the host changes", "Hf0.25Zr0.75O2 with 1 X on cation sites, in a cell of 32 formula units, stress-free: the element X changes", "Hf0.25Zr0.75O2 with n Ge on cation sites, in a cell of 32 formula units, stress-free: the number n changes"], "method": "Plane-wave PAW DFT in our DFT code, with static nuclei, in a neutral periodic cell of 32 formula units, Zr24Hf7GeO64. Structures were searched with the learned potential PET-MAD, which also proposed the steps, and relaxed on r²SCAN+rVV10's forces at the k-point (¼, ¼, ¼). Values in r²SCAN, PBEsol and LDA are each relaxed again in that functional, on its own lattice, and HSE06's are single points on the r²SCAN+rVV10 structures. Energies, gaps and charges are taken on four k-points that include Γ, after a search for lower electronic states, which also tries spin in the main method, and in the others if the gap is narrow. A gap is between the last filled and the first empty level there, a defect's included. The smooth cutoff is centred at 570 eV, or 510 eV in HSE06. The cell's edges are free and its angles held. The polar phase's long axis is a, its polar and spacer layers alternate along b, and its polar axis is c. Space groups are those of the pure oxides. The starting state was tested for a plateau by relaxing its atoms further, towards 0.001 eV/Å, and then its cell if they moved, and any fall of over 0.5 meV per formula unit was kept. The reversed states and any minimum on a route weren't tested so. The cations are in one fixed quasi-random arrangement. Coordinations are Hoppe's effective ones, with their weighted bond lengths. The dopants' and vacancies' sites aren't searched again in the reversed state, so it can differ in energy. Uniform reversal is a climbing elastic band on which the rows of anions along c are held in step, as is the ions' net shift along a and b. The atoms are otherwise free. A barrier is its top over the starting state. That top wasn't tested for a second unstable direction, so a lower way may lie beside it. The polarisation is half the charge that a reversal moves along c, by Berry phases. Those phases, and the images' and the reversed state's energies, are at (¼, ¼, ¼). The steepest slope is the field along c at which the band's own path would run downhill throughout. Nothing is relaxed in a field, so it only estimates the intrinsic coercive field. Real films switch by nuclei and moving walls, at lower fields. The free path holds no atoms, and its barrier depends on the cell's size. It was searched with PET-MAD, on which its way between the saddles rests. The other methods have only the saddle that is highest in the main one.", "known_errors": ["The checks against measurements give mean differences, for r²SCAN+rVV10 unless another method is named. Our marks were set beforehand. A value's is in brackets, and changes between compositions or stresses have to be within 50% of their size, with 80% going the right way.", "The polarisation by the tetragonal route, against spontaneous ones inferred from Y-doped HfO2 films: 12% off on 3 values (mark 20%). This met our marks.", "That polarisation, against √3 times the remanent one of (111) HfO2 films with Ce, Y or Zr: 2.1 times as large on 5 values (mark 20%); the changes are 46% off; 2 of 2 go the right way. This missed our marks. A remanent value counts only the part of a film that is polar and switches.", "The steepest slope of a uniform reversal's energy against its polarisation, on the route where it's least, against the coercive fields along c of (111) HfO2 films with Ce, Y or Zr: 7.7 times as large on 5 values (mark 50%). This missed our marks. Films switch by nuclei and moving walls.", "Barriers have no measured values. Other dopants weren't checked, nor the effects of vacancies or strain.", "VASP's r²SCAN+rVV10 differs by 4% on 22 barriers (of 74 meV per formula unit on average).", "In undoped crystals, on 24 barriers (of 106 meV per formula unit on average), the differences from the RPA are 5% for r²SCAN+rVV10, 7% for r²SCAN, 5% for PBEsol, 9% for LDA and 12% for HSE06.", "The free path is searched twice, the second time harder, and the lower sound one is kept. ", "Our DFT code warns that the Berry phases' mesh is coarse, but 2×2×4 k-points changed 15 polarisations by 0.3% at most.", "Another quasi-random arrangement of the dopants changed 48 uniform barriers by 11% on average, and 37 meV per formula unit at most."], "starting_state": {"r²SCAN+rVV10": {"a_b_c_A": [5.272, 5.041, 5.068], "volume_per_cation_site_A3": 33.67, "by_element": {"Ge": {"coordination": 5.6, "bond_A": 1.928, "bader_charge_e": 2.51}, "Zr": {"coordination": 6.7, "bond_A": 2.142, "bader_charge_e": 2.69}, "Hf": {"coordination": 6.7, "bond_A": 2.126, "bader_charge_e": 2.73}, "O": {"coordination": 3.3, "bond_A": 2.128, "bader_charge_e": -1.35}}, "mean_anion_shifts_from_fluorite_A": {"tetragonal_along_a": 0.37, "polar_along_c": 0.265, "antipolar_along_c": 0.274}}, "gap_eV": {"r²SCAN+rVV10": 4.36, "HSE06": 5.49}}, "uniform_reversal": {"by the tetragonal structure": {"motion": "The threefold oxygens go back through their fluorite sites, and the same layers end polar.", "barrier_meV_per_formula_unit": {"r²SCAN+rVV10": 29.4, "r²SCAN": 27.6, "PBEsol": 30.4, "HSE06": 26.1}, "polarisation_uC_per_cm2": {"r²SCAN+rVV10": 49.1, "r²SCAN": 46.9, "PBEsol": 50.1, "LDA": 52.6}, "steepest_slope_as_a_field_there_and_back_MV_per_cm": {"r²SCAN+rVV10": [9.8, 9.0], "r²SCAN": [8.9, 8.1], "PBEsol": [9.8, 9.2], "LDA": [10.4, 9.7]}, "reversed_state's_energy_meV_per_formula_unit": {"r²SCAN+rVV10": 0.2, "r²SCAN": 0.1, "PBEsol": 0.0, "LDA": 0.2}, "r²SCAN+rVV10": {"tetragonal_minimum": "yes", "anions'_mean_travel_against_the_cations_A": 0.529, "effective_charge_of_an_anion_over_that_travel_e": -1.95, "images": {"charge_switched_uC_per_cm2": [0.0, 6.5, 14.0, 23.5, 28.9, 37.1, 49.2, 61.2, 69.4, 74.4, 84.1, 91.7, 98.3], "energy_meV_per_formula_unit": [0.0, 6.4, 21.3, 29.4, 27.1, 17.7, 9.7, 25.8, 27.6, 20.3, 6.4, 0.2], "largest_force_left_eV_per_A": 0.04}}, "top": {"r²SCAN+rVV10": {"a_b_c_A": [5.248, 5.073, 5.079], "volume_per_cation_site_A3": 33.8, "by_element": {"Ge": {"coordination": 4.0, "bond_A": 1.809, "bader_charge_e": 2.49}, "Zr": {"coordination": 6.3, "bond_A": 2.132, "bader_charge_e": 2.69}, "Hf": {"coordination": 6.3, "bond_A": 2.121, "bader_charge_e": 2.74}, "O": {"coordination": 3.1, "bond_A": 2.113, "bader_charge_e": -1.35}}, "mean_anion_shifts_from_fluorite_A": {"tetragonal_along_a": 0.325, "polar_along_c": 0.132, "antipolar_along_c": 0.108}}, "gap_eV": {"r²SCAN+rVV10": 4.67, "HSE06": 5.82}}}, "with the layers changing roles": {"motion": "The spacer layers turn polar as the polar ones turn into spacers. Halfway is the Pbcn structure, or the tetragonal one where the antipolar shift vanishes.", "barrier_meV_per_formula_unit": {"r²SCAN+rVV10": 81.1, "r²SCAN": 55.0, "PBEsol": 82.1, "HSE06": 38.7}, "HSE06_along_the_band": {"about": "The r²SCAN+rVV10 top is image 7, where the start is 0. HSE06 was run on each inner image whose r²SCAN+rVV10 energy over the start is positive and exceeds 80% of HSE06's at that top, and its highest counts as its top. Its own path wasn't relaxed.", "energy_by_image_meV_per_formula_unit": {"2": 25.0, "3": 38.3, "4": 38.2, "5": 31.9, "6": 20.8, "7": 32.4, "8": 38.7, "9": 38.6, "10": 25.1}}, "another_way": "In r²SCAN+rVV10 this band keeps an antipolar shift halfway, as the Pbcn structure does. A second band to the same state, begun by the tetragonal structure, has a barrier of 35.9 meV per formula unit. So this route's other values aren't for the lowest way to that state.", "polarisation_uC_per_cm2": {"r²SCAN+rVV10": 49.1, "r²SCAN": 46.9, "PBEsol": 50.1, "LDA": 52.6}, "steepest_slope_as_a_field_there_and_back_MV_per_cm": {"r²SCAN+rVV10": [13.8, 14.1], "r²SCAN": [11.0, 11.2], "PBEsol": [14.0, 14.3]}, "reversed_state's_energy_meV_per_formula_unit": {"r²SCAN+rVV10": 0.6, "r²SCAN": 0.5, "PBEsol": 0.3, "LDA": 0.5}, "no_field": "In LDA the band takes another way, or is too irregular for one.", "antipolar_shift_near_halfway_A": {"r²SCAN+rVV10": 0.36, "r²SCAN": 0.37, "PBEsol": 0.36, "LDA": 0.0}, "r²SCAN+rVV10": {"anions'_mean_travel_against_the_cations_A": 0.529, "effective_charge_of_an_anion_over_that_travel_e": -1.95, "images": {"charge_switched_uC_per_cm2": [0.0, 10.4, 21.7, 31.6, 39.7, 46.2, 48.8, 54.1, 59.8, 67.3, 76.8, 87.9, 98.3], "energy_meV_per_formula_unit": [0.0, 12.1, 42.4, 67.9, 79.3, 81.1, 80.6, 81.3, 79.4, 68.4, 43.1, 12.7, 0.6], "largest_force_left_eV_per_A": 0.03}}, "top": {"r²SCAN+rVV10": {"a_b_c_A": [5.567, 5.006, 5.15], "volume_per_cation_site_A3": 35.88, "by_element": {"Ge": {"coordination": 5.8, "bond_A": 1.921, "bader_charge_e": 2.55}, "Zr": {"coordination": 5.7, "bond_A": 2.095, "bader_charge_e": 2.7}, "Hf": {"coordination": 5.8, "bond_A": 2.079, "bader_charge_e": 2.73}, "O": {"coordination": 2.8, "bond_A": 2.083, "bader_charge_e": -1.35}}, "mean_anion_shifts_from_fluorite_A": {"tetragonal_along_a": 0.507, "polar_along_c": -0.03, "antipolar_along_c": 0.32}}, "gap_eV": {"r²SCAN+rVV10": 4.68, "HSE06": 5.82}}}, "across the cation planes": {"motion": "The threefold oxygens go on through a plane of cations, by the Pbcm structure. That moves charge the opposite way to the other two routes.", "barrier_meV_per_formula_unit": {"r²SCAN+rVV10": 142.3, "r²SCAN": 157.5, "PBEsol": 144.9, "LDA": 139.2, "HSE06": 178.1}, "polarisation_uC_per_cm2": {"r²SCAN+rVV10": 71.5, "r²SCAN": 73.1, "PBEsol": 71.0, "LDA": 70.5}, "steepest_slope_as_a_field_there_and_back_MV_per_cm": {"r²SCAN+rVV10": [14.8, 15.0], "r²SCAN": [15.9, 16.0], "PBEsol": [14.8, 15.0], "LDA": [15.1, 15.2]}, "reversed_state's_energy_meV_per_formula_unit": {"r²SCAN+rVV10": -0.1, "r²SCAN": -0.2, "PBEsol": -0.2, "LDA": -0.1}, "r²SCAN+rVV10": {"anions'_mean_travel_against_the_cations_A": 0.738, "effective_charge_of_an_anion_over_that_travel_e": -2.04, "images": {"charge_switched_uC_per_cm2": [0.0, 8.4, 19.4, 33.8, 52.0, 71.5, 91.1, 109.2, 123.7, 134.8, 143.0], "energy_meV_per_formula_unit": [0.0, 8.6, 39.5, 79.2, 122.4, 142.3, 122.3, 79.0, 38.5, 8.1, -0.1], "largest_force_left_eV_per_A": 0.04}}, "top": {"r²SCAN+rVV10": {"a_b_c_A": [5.276, 4.987, 4.97], "volume_per_cation_site_A3": 32.69, "by_element": {"Ge": {"coordination": 5.7, "bond_A": 1.949, "bader_charge_e": 2.48}, "Zr": {"coordination": 6.1, "bond_A": 2.127, "bader_charge_e": 2.68}, "Hf": {"coordination": 6.1, "bond_A": 2.115, "bader_charge_e": 2.72}, "O": {"coordination": 3.0, "bond_A": 2.102, "bader_charge_e": -1.34}}, "mean_anion_shifts_from_fluorite_A": {"tetragonal_along_a": 0.369, "polar_along_c": 0.622, "antipolar_along_c": 0.622}}, "gap_eV": {"r²SCAN+rVV10": 4.15, "HSE06": 5.23}}}}, "easiest_uniform_route": {"r²SCAN+rVV10": "by the tetragonal structure", "r²SCAN": "by the tetragonal structure", "PBEsol": "by the tetragonal structure", "HSE06": "by the tetragonal structure", "note": "r²SCAN+rVV10 counts the second band with the layers changing roles. The other methods have only the first bands."}, "lowest_free_path_found": {"search": "PET-MAD relaxed 14 paths, towards 3 reversed states. The one that was kept, by its r²SCAN+rVV10 top, began as the route by the tetragonal structure, taken as a moving front. It has 3 high summits in PET-MAD, of which r²SCAN+rVV10 refined 1. No path began from the second, lower band with the layers changing roles, which might have led to a lower one.", "barrier_meV_per_formula_unit": {"r²SCAN+rVV10": 24.5, "r²SCAN": 23.4, "PBEsol": 25.9, "LDA": 23.9, "HSE06": 21.8}, "r²SCAN+rVV10": {"barrier_eV_per_cell": 0.78, "barrier_over_the_lowest_uniform_one": 0.83, "rows_of_oxygen_at_the_top": {"under a fifth of the way": 2, "on their way": 6, "over four fifths of the way": 0}}, "top": {"r²SCAN+rVV10": {"a_b_c_A": [5.24, 5.072, 5.081], "volume_per_cation_site_A3": 33.76, "by_element": {"Ge": {"coordination": 4.0, "bond_A": 1.796, "bader_charge_e": 2.49}, "Zr": {"coordination": 6.3, "bond_A": 2.134, "bader_charge_e": 2.69}, "Hf": {"coordination": 6.4, "bond_A": 2.125, "bader_charge_e": 2.74}, "O": {"coordination": 3.1, "bond_A": 2.113, "bader_charge_e": -1.35}}, "mean_anion_shifts_from_fluorite_A": {"tetragonal_along_a": 0.321, "polar_along_c": 0.127, "antipolar_along_c": 0.101}}, "gap_eV": {"r²SCAN+rVV10": 4.64, "HSE06": 5.79}}}, "changes": {"from": "Hf0.25Zr0.75O2, stress-free", "the barrier to uniform reversal by the tetragonal structure, in meV per formula unit": {"r²SCAN+rVV10": -22.2, "r²SCAN": -22.9, "PBEsol": -19.5, "HSE06": -23.7, "methods_agree_on_the_sign": "yes"}, "the barrier to uniform reversal with the layers changing roles, in meV per formula unit": {"r²SCAN+rVV10": -21.6, "r²SCAN": -18.9, "PBEsol": -20.0, "HSE06": -17.5, "methods_agree_on_the_sign": "yes among these, but there is no value in LDA", "note": "The other case's record lists a doubt on this."}, "the barrier to uniform reversal across the cation planes, in meV per formula unit": {"r²SCAN+rVV10": 3.7, "r²SCAN": 5.5, "PBEsol": 1.3, "LDA": -0.3, "HSE06": 5.5, "methods_agree_on_the_sign": "too close to tell"}, "the barrier on the lowest free path found, in meV per formula unit": {"r²SCAN+rVV10": -26.6, "r²SCAN": -26.7, "PBEsol": -23.4, "LDA": -21.8, "HSE06": -27.6, "methods_agree_on_the_sign": "yes", "note": "The two paths differ in kind, as only one has its rows in step at its top."}, "the polarisation that reverses by the tetragonal structure, in μC/cm²": {"r²SCAN+rVV10": -4.6, "r²SCAN": -4.9, "PBEsol": -4.3, "LDA": -3.9, "methods_agree_on_the_sign": "yes"}, "the polarisation that reverses across the cation planes, in μC/cm²": {"r²SCAN+rVV10": 4.6, "r²SCAN": 4.9, "PBEsol": 4.4, "LDA": 4.1, "methods_agree_on_the_sign": "yes"}}, "r²SCAN+rVV10_structure_at_the_top_by_the_tetragonal_structure": {"cell_A": [[10.496, 0.0, 0.0], [0.0, 10.146, 0.0], [0.0, 0.0, 10.159]], "fractional_positions": {"Ge": "0.0044 0.9991 0.0158", "Zr": "0.0080 0.0045 0.5083; 0.9936 0.2417 0.2531; 0.0044 0.5012 0.0109; 0.0073 0.5039 0.5103; 0.9920 0.7473 0.2583; 0.9988 0.7543 0.7686; 0.2443 0.0060 0.2597; 0.2395 0.9976 0.7616; 0.2582 0.2467 0.0135; 0.2563 0.2461 0.5111; 0.2421 0.5053 0.2596; 0.2381 0.5004 0.7590; 0.2597 0.7427 0.0079; 0.5059 0.0059 0.0061; 0.5067 0.0059 0.5081; 0.5095 0.5038 0.5083; 0.4919 0.7446 0.2588; 0.4911 0.7465 0.7554; 0.7386 0.0019 0.2573; 0.7617 0.2468 0.5049; 0.7441 0.5028 0.2560; 0.7473 0.5074 0.7588; 0.7528 0.7531 0.0111; 0.7621 0.7475 0.5111", "Hf": "0.9899 0.2442 0.7639; 0.2579 0.7451 0.5071; 0.4938 0.2485 0.2578; 0.4888 0.2502 0.7550; 0.5090 0.5053 0.0055; 0.7390 0.0090 0.7547; 0.7521 0.2494 0.0032", "O": "0.1508 0.1453 0.1486; 0.1055 0.1361 0.3919; 0.1446 0.1400 0.6491; 0.0852 0.1068 0.9003; 0.0876 0.3939 0.1577; 0.1684 0.3935 0.4103; 0.0838 0.3915 0.6579; 0.1553 0.3689 0.8977; 0.1437 0.6411 0.1405; 0.1053 0.6356 0.3890; 0.1477 0.6388 0.6402; 0.1038 0.6190 0.8870; 0.0790 0.9036 0.1453; 0.1631 0.8879 0.4028; 0.0848 0.8944 0.6554; 0.1613 0.8627 0.8897; 0.3986 0.1159 0.1394; 0.3549 0.1166 0.3885; 0.3943 0.1166 0.6382; 0.3459 0.1142 0.8899; 0.3377 0.3600 0.1600; 0.4176 0.3582 0.4086; 0.3370 0.3606 0.6575; 0.4130 0.3596 0.9082; 0.3960 0.6138 0.1369; 0.3555 0.6168 0.3867; 0.3951 0.6163 0.6350; 0.3550 0.6115 0.8872; 0.3323 0.8587 0.1581; 0.4141 0.8592 0.4080; 0.3349 0.8600 0.6546; 0.4131 0.8599 0.9067; 0.6478 0.1341 0.1336; 0.6048 0.1346 0.3833; 0.6435 0.1384 0.6333; 0.5958 0.1409 0.8858; 0.5872 0.3887 0.1534; 0.6665 0.3908 0.4052; 0.5868 0.3933 0.6589; 0.6629 0.3985 0.9080; 0.6446 0.6319 0.1353; 0.6065 0.6346 0.3863; 0.6470 0.6364 0.6374; 0.6028 0.6406 0.8881; 0.5843 0.8882 0.1542; 0.6650 0.8927 0.4105; 0.5846 0.8945 0.6597; 0.6665 0.9004 0.9088; 0.9020 0.1050 0.1148; 0.8564 0.1181 0.3738; 0.8953 0.1189 0.6287; 0.8387 0.1390 0.8659; 0.8373 0.3508 0.1582; 0.9184 0.3585 0.4061; 0.8378 0.3610 0.6567; 0.9070 0.3697 0.9043; 0.8946 0.6123 0.1364; 0.8560 0.6173 0.3845; 0.8993 0.6206 0.6373; 0.8537 0.6333 0.8842; 0.8296 0.8484 0.1718; 0.9160 0.8589 0.4123; 0.8364 0.8608 0.6666; 0.9175 0.8794 0.9228"}}, "notes_on_the_results": {"doubts": ["In LDA the band with the layers changing roles settled on another way than in r²SCAN+rVV10, so its top (33.9 meV per formula unit) isn't counted as this route's barrier."]}, "run_times": ["tighter r²SCAN+rVV10 relaxations of the phases in our DFT code, 4 runs (96 atoms): 61 to 68 s each on 8 vCPUs (AMD EPYC 9755, Intel Xeon 6975P-C).", "one route's r²SCAN+rVV10 relaxations and elastic bands in our DFT code, with starts and steps from PET-MAD, 4 runs (96 atoms): 559 to 1,073 s each on 8 vCPUs (AMD EPYC 9755).", "a search for paths with PET-MAD, and its r²SCAN+rVV10 saddles in our DFT code, 2 runs (96 atoms): 768 to 989 s each on 16 vCPUs (Intel Xeon 6975P-C).", "r²SCAN+rVV10 single points in our DFT code, with a search for lower electronic states and Bader charges (96 atoms): 1,521 s on 8 vCPUs (AMD EPYC 9755).", "the phases, bands and saddle relaxed again in r²SCAN, in our DFT code, with steps from PET-MAD (96 atoms): 1,551 s on 8 vCPUs (AMD EPYC 9755).", "tighter r²SCAN relaxations of the phases in our DFT code (96 atoms): 233 s on 8 vCPUs (AMD EPYC 9755).", "r²SCAN single points in our DFT code, with a search for lower electronic states (96 atoms): 833 s on 8 vCPUs (AMD EPYC 9755).", "the phases, bands and saddle relaxed again in PBEsol, in our DFT code, with steps from PET-MAD (96 atoms): 741 s on 8 vCPUs (AMD EPYC 9755).", "tighter PBEsol relaxations of the phases in our DFT code (96 atoms): 137 s on 8 vCPUs (AMD EPYC 9755).", "PBEsol single points in our DFT code, with a search for lower electronic states (96 atoms): 145 s on 8 vCPUs (AMD EPYC 9755).", "the phases, bands and saddle relaxed again in LDA, in our DFT code, with steps from PET-MAD (96 atoms): 2,345 s on 8 vCPUs (AMD EPYC 9755).", "tighter LDA relaxations of the phases in our DFT code (96 atoms): 127 s on 8 vCPUs (AMD EPYC 9755).", "LDA single points in our DFT code, with a search for lower electronic states (96 atoms): 138 s on 8 vCPUs (AMD EPYC 9755).", "HSE06 single points in our DFT code, with a search for lower electronic states, 2 runs (96 atoms): 62 to 74 s each on one H100.", "r²SCAN+rVV10 single points in our DFT code, with a search for lower electronic states and Berry phases (96 atoms): 1,995 s on 8 vCPUs (AMD EPYC 9755).", "r²SCAN single points in our DFT code, with a search for lower electronic states and Berry phases (96 atoms): 1,911 s on 8 vCPUs (AMD EPYC 9755).", "PBEsol single points in our DFT code, with a search for lower electronic states and Berry phases (96 atoms): 473 s on 8 vCPUs (AMD EPYC 9755).", "LDA single points in our DFT code, with a search for lower electronic states and Berry phases (96 atoms): 504 s on 8 vCPUs (AMD EPYC 9755).", "r²SCAN+rVV10 single points in our DFT code, with a search for lower electronic states (96 atoms): 164 s on 8 vCPUs (AMD EPYC 9755)."]}